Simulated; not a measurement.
{"formula": "KMoOCl4", "space_group": "P2_1/c", "property": "effective masses", "method": {"name": "r²SCAN+U+rVV10 without spin–orbit coupling or phonons, as the bare bands' conductivity masses, averaged over each edge's carriers at 300 K", "program": "The DFT code and BoltzTraP2 26.3.1"}, "notes": ["A carrier's mass is the harmonic mean over directions.", "The distance to the next band is the least at one k-point, among the states within 0.1 eV of the edge.", "The moments are held in their order, which a real crystal may have lost at 300 K. Another order, even of nearly the same energy, can halve or double a heavy mass.", "Values are capped at 50 mₑ. A heavier mass is only rough, and the interpolation's noise can make it far too light.", "These masses can depend strongly on the U, and with the same U two codes differed by a quarter in one of our tests. Real carriers in such a crystal may hop as small polarons, which are left out.", "Coordinates of k are in the reciprocal axes of the conventional cell.", "The remaining notes are on the crystal's structure and ground state.", "r²SCAN+U+rVV10 can choose the wrong magnetic order, or give one to a crystal that really has none.", "A U can give moments to a compound with one d electron that really has none, as it does the metal SrVO₃, and VO₂, whose ions really pair."], "caution": "Some of these results are doubtful; see the notes after them.", "structure": {"cell": {"a": 6.546, "b": 9.015, "c": 22.897, "beta": 92.59}, "sites": [["K", "4e", 0.1747, 0.2147, 0.034], ["K", "4e", 0.2469, 0.0098, 0.2643], ["Mo", "4e", 0.222, 0.6079, 0.1193], ["Mo", "4e", 0.286, 0.0197, 0.863], ["O", "4e", -0.0012, 0.5349, 0.135], ["O", "4e", 0.5071, 0.543, 0.3407], ["Cl", "4e", 0.0486, 0.672, 0.339], ["Cl", "4e", 0.1158, 0.6422, 0.5953], ["Cl", "4e", 0.1615, 0.1477, 0.7788], ["Cl", "4e", 0.2387, 0.5665, 0.0179], ["Cl", "4e", 0.2849, 0.5744, 0.4596], ["Cl", "4e", 0.3431, 0.6939, 0.2122], ["Cl", "4e", 0.3776, 0.2535, 0.9072], ["Cl", "4e", 0.4406, 0.1008, 0.6328]], "relaxed_in": "r²SCAN+U+rVV10 (U = 2.7 eV on Mo)", "starting_structure": "a calculated one from the Materials Project"}, "values": {"electron_mass_mₑ": 13, "electron_masses_by_direction_mₑ": {"along a": 6.7, "along b": 11, "normal to the ab plane": "over 50"}, "electron_density_of_states_mass_mₑ": 7.5, "effective_density_of_conduction_states_at_300_K_per_cm3": 5.2e+20, "conduction_bottom_at": "zone-boundary point k = (0, 0.5, 0)", "distance_to_the_next_conduction_band_of_its_spin_eV": 0.0, "hole_mass_mₑ": "over 50", "hole_masses_by_direction_mₑ": {"at 7° from [101]": "over 50", "along b": "over 50", "at 21° from a": "over 50"}, "hole_density_of_states_mass_mₑ": 21, "effective_density_of_valence_states_at_300_K_per_cm3": 2.3e+21, "valence_top_at": "zone-boundary point k = (0, 0.5, 0)", "distance_to_the_next_valence_band_of_its_spin_eV": 0.0}, "ground_state": {"method": "r²SCAN+U+rVV10", "program": "dft", "energy_above_hull_meV_per_atom": 0, "magnetic_order": "antiferromagnetic", "kind_of_order_is_decided_in_this_method": false}, "notes_on_the_results": {"notes": ["Electrons, whose edge lies at the zone-boundary point k = (0, 0.5, 0): 6.65 mₑ along a, 11.3 along b and over 3500 normal to the ab plane, with a harmonic mean of 12.5. Their density-of-states mass, with all bands and valleys, is 7.52 mₑ. Two bands of one spin meet at the edge, to within 5 meV.", "Holes, whose edge lies at the zone-boundary point k = (0, 0.5, 0): 280 mₑ at 7° from [101], 290 along b and 460 at 21° from a, with a harmonic mean of 330. Their density-of-states mass, with all bands and valleys, is 20.6 mₑ. At the edge's own wavevector, the next band of its spin lies 0.01 eV lower. Among the states within 0.1 eV of the edge, that vertical distance falls to zero.", "A check of the slopes at some points suggests that the interpolation makes the holes about 12% too heavy.", "The remaining notes are on the crystal's structure and ground state.", "The magnetic order is undecided, since the lowest states are too close to rank with confidence.", "The gap depends on the order: in r²SCAN+U+rVV10 and on the same k-points, another state, with a net moment of 0.5 μB per formula unit, has a gap that is 0.08 eV narrower.", "The gap in r²SCAN+U+rVV10 may be too narrow, but a U on Mo or W can also open a gap in a crystal that is really a metal."], "on_the_method": {"known_error": "We have no test on magnets or on bands as narrow as its electrons' and holes', whose masses depend strongly on the functional and the U, and whose real carriers often hop as small polarons."}}, "run_times": {"this_property": ["r²SCAN+U+rVV10 single point with band energies, 7 runs (56 atoms, 36 k-points, spin-polarised): from 98 s (bands at 1 k-point) to 11 min (bands at 160 k-points) on 16 vCPUs (AMD EPYC), summing to 51 min.", "BoltzTraP2, band interpolation and Boltzmann transport (56 atoms, 40 bands, 81 irreducible k-points): 4 s on 4 vCPUs (AMD EPYC).", "Together these used 14 vCPU-hours."]}}